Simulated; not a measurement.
{"property": "formation energy and charge levels of a defect in a 2D semiconductor or insulator", "host": "monolayer MoSe₂ (2H)", "formula": "MoSe2", "defect": "an interstitial of Al inside the layer", "symbol": "Al_i", "series": ["Interstitials in monolayer MoSe₂, with what is put in changing", "Monolayers with Al as an interstitial, with the host changing"], "method": "Plane-wave PAW DFT in our DFT code, on a free-standing monolayer that repeats only in its plane, with no symmetry and no vibrations. r²SCAN+rVV10 made 100 rough relaxations in a cell of 48 sites at one k-point, from different sites, remade bonds, random moves and net spins, and from the lowest neutral shapes among 120 relaxations in the learned potential PET-MAD and in another. r²SCAN+rVV10 relaxed the lowest few at each charge in the main cell of 108 sites at Γ, and HSE06, which has no dispersion here, relaxed the lowest few of those, and each charge's shape at the next. r²SCAN+rVV10 also tried HSE06's lowest. rev-vdW-DF2 relaxed only r²SCAN+rVV10's lowest, or failing that HSE06's. Each of these three functionals has its own lattice, which is held. Forces were brought under 0.025 eV/Å. The charges from −2 to +2 were tried. The screened hybrid is a single point on HSE06's structure. It is r²SCAN with a share of exact exchange that follows the sheet's calculated screening, from 6% at short range to 100% at long range. Spin–orbit coupling is only in the values that name it, which are single points with any moment along the normal. Each listed charge's lowest state in the main cell was tested by our DFT code's search for lower electronic states. A charged cell is corrected to a lone defect by our own form of the dielectric-slab correction (after Komsa and others, Phys. Rev. X 4, 031044), with r²SCAN+rVV10's static polarisabilities and the far atoms' potentials.", "lab_check_and_known_error": "This kind missed its lab check for levels, sites and ionisation energies, and passed it for the type of doping. The levels were measured by tunnelling in Mo and W dichalcogenides on substrates, while these sheets are free, and are themselves uncertain by 0.1 to 0.35 eV. With spin–orbit shifts added, HSE06's one-electron levels missed 21 measured depths by 0.30 eV on average (14% of the gap, against a mark of 10%), mostly by being shallower, and ordered 87% of clearly different pairs rightly. Its charge transition levels missed 12 by 0.29 eV (15%), the screened hybrid's by 0.27 (14%), and both ordered only 55% rightly. HSE06 had the measured type of doping in 24 of 26 cases, and the site, shape or spin in 10 of 14, some of them measured on thicker crystals, and two hosts' ionisation energies missed by 3% on average. Before doubtful measurements were set aside those were 25 of 29, 10 of 15 and, for three hosts, 6%. No formation energy was checked against a measurement. In r²SCAN+rVV10, and mostly in Mo and W dichalcogenides, a cell about twice as large moved formation energies and levels by 0.02 eV on average (under 1% of the mean energy or gap), though a shallow carrier's can move by 0.2. In that functional VASP repeated 49 formation energies to 0.02 eV on average (0.7% of their mean size), and 99 levels to under 0.01 eV (0.3% of the gap). In 59 cases from across this kind, a search with three times the starts found an HSE06 state that was over 0.1 eV lower (4% of a typical gap) at 10 of 195 charges, by up to 0.85 eV, though at none in a Mo or W dichalcogenide.", "definitions": "A defect counts as named while its guests stay near their sites and no other atom leaves its own by most of a bond. Other defects of the same atoms, such as swaps, weren't searched in full. Charge transition levels are thermodynamic, between the lowest shapes and spins found at each charge, and include the weakly screened energy of charging a sheet in vacuum. Of the band gaps, only the screened hybrid's and G₀W₀'s have that energy too, so a level just beyond another method's edge (a negative depth) can be inside a free sheet's gap. The screened hybrid's depths can be a few tenths of an eV too large, as its gap is mostly wider than G₀W₀'s and lacks spin–orbit coupling. A substrate or a dielectric would narrow the gap, and make donors and acceptors shallower. A carrier spreads over the cell if its mean weight on the outer half of the atoms is over 60% of that on all. A charge that is only such a carrier isn't counted, and a method that doesn't hold a charge has no value for its levels. A defect that is positive at mid-gap acts as a donor, and one that is negative as an acceptor, while a neutral one may still be a deep trap. There two charges are given where a level lies within 0.1 eV, and a neutral defect's spread carrier counts as given up. The screening length is 2π times the in-plane polarisability. One-electron levels are Kohn–Sham eigenvalues above that method's valence band, aligned by the far atoms with no charge correction. They're among the ten bands on either side of the last filled one, less those that spread over the cell. Without spin or spin–orbit coupling each holds two electrons. HSE06's solid reservoirs have r²SCAN+rVV10's cells, which are scaled to its own minimum unless they hold layers, chains or molecules. In a limit that is rich in one of the host's elements, the monolayer sets the other's, and no further compound is considered. A method in which the monolayer is unstable against its elements has no such limits. Heights count from the bent sheet, and nearest atoms are in Å from the defect's middle, with z along the normal. Moments are Hirshfeld's. A small v is a vacancy.", "notes": ["In HSE06 and r²SCAN+rVV10 neutral Al_i is metastable, since the same atoms are lower as another defect, which is described at the end. No barrier between them was calculated, and no other neutral value is of that form.", "Al_i(+1) has another spin within 0.05 eV in HSE06, so its spin is undecided.", "In r²SCAN+rVV10 the level to the charge +2 lies well inside the valence band, and isn't listed.", "In r²SCAN+rVV10 the level to the charge -2 lies well inside the conduction band, and isn't listed.", "This interstitial is highly metastable, and pushes one of the host's atoms off its site at only some charges. Each form is the lowest that stayed inside the sheet, so its levels and its stable and mid-gap charges may join different centres, and depend on which forms count."], "host_values": {"lattice_constants_Å": {"HSE06": [3.281], "r²SCAN+rVV10": [3.304], "rev-vdW-DF2": [3.304]}, "bonds_in_HSE06_Å": {"Mo–Se": [2.51]}, "band_gap_eV": {"HSE06": 1.98, "screened hybrid": 2.44, "r²SCAN+rVV10": 1.57, "rev-vdW-DF2": 1.49, "r²SCAN+rVV10 with spin–orbit coupling": 1.46, "G₀W₀ from r²SCAN, on HSE06's structure": 2.18}, "valence_band_from_the_vacuum_eV": {"HSE06": -5.72, "screened hybrid": -5.99, "r²SCAN+rVV10": -5.58, "rev-vdW-DF2": -5.53, "r²SCAN+rVV10 with spin–orbit coupling": -5.48}, "static_screening_length_in_r²SCAN+rVV10_Å": 49.5, "carriers_trapped_by_the_perfect_sheet": {"about": "In the same cells and methods, the sheet with no defect was searched for a pair of holes or of electrons that traps itself, from joined atoms and broken bonds, and in HSE06 for a single carrier, from a few distortions. A positive depth means that they are lower trapped than in the band, and a negative one that the state is metastable. No barrier to trapping was calculated, and none of this was checked against a measurement.", "states": [{"carriers": "an electron", "structure_in_HSE06": "No bond is made or broken. The largest moment is 0.53 μB, on Mo.", "transition": "(0/-1)", "below_the_conduction_band_eV": {"HSE06": -0.29, "screened hybrid": -0.07}}]}, "formation_energy_eV_per_formula_unit": {"HSE06": -2.31, "r²SCAN+rVV10": -2.05, "rev-vdW-DF2": -1.85}}, "formation_energy_when_neutral_eV": {"caution": "Some of these results are doubtful; see the notes after them.", "from fcc Al": {"HSE06": 3.7, "r²SCAN+rVV10": 3.76, "rev-vdW-DF2": 3.77}, "notes_on_the_results": {"caution": ["At the charge 0 the same atoms were 1.4 eV lower as another defect, in HSE06, which isn't counted."]}}, "energy_released_as_the_free_neutral_atom_joins_the_sheet_eV": {"HSE06": -0.27, "r²SCAN+rVV10": -0.02, "rev-vdW-DF2": -0.43}, "charge_with_the_Fermi_level_at_mid_gap": {"HSE06": "0 or -1", "screened hybrid": "0 or -1", "r²SCAN+rVV10": "0", "rev-vdW-DF2": "0"}, "charges_stable_within_the_gap": {"HSE06": [1, 0, -1], "screened hybrid": [1, 0, -1]}, "charge_transition_levels": [{"transition": "(+1/0)", "caution": "Some of these results are doubtful; see the notes after them.", "from_the_vacuum_eV": {"HSE06": -5.36, "screened hybrid": -5.31, "r²SCAN+rVV10": -5.33, "rev-vdW-DF2": -5.41, "r²SCAN+rVV10 with spin–orbit coupling": -5.32}, "above_the_valence_band_eV": {"HSE06": 0.36, "screened hybrid": 0.68, "r²SCAN+rVV10": 0.25, "rev-vdW-DF2": 0.12, "r²SCAN+rVV10 with spin–orbit coupling": 0.16}, "below_the_conduction_band_eV": {"HSE06": 1.62, "screened hybrid": 1.76, "r²SCAN+rVV10": 1.32, "rev-vdW-DF2": 1.37, "r²SCAN+rVV10 with spin–orbit coupling": 1.3}, "notes_on_the_results": {"caution": ["At the charge 0 the same atoms were 1.4 eV lower as another defect, in HSE06, which isn't counted."]}}, {"transition": "(0/-1)", "caution": "Some of these results are doubtful; see the notes after them.", "from_the_vacuum_eV": {"HSE06": -4.67, "screened hybrid": -4.68, "r²SCAN+rVV10": -4.59, "rev-vdW-DF2": -4.61, "r²SCAN+rVV10 with spin–orbit coupling": -4.58}, "above_the_valence_band_eV": {"HSE06": 1.05, "screened hybrid": 1.31, "r²SCAN+rVV10": 0.99, "rev-vdW-DF2": 0.92, "r²SCAN+rVV10 with spin–orbit coupling": 0.9}, "below_the_conduction_band_eV": {"HSE06": 0.92, "screened hybrid": 1.13, "r²SCAN+rVV10": 0.58, "rev-vdW-DF2": 0.57, "r²SCAN+rVV10 with spin–orbit coupling": 0.56}, "notes_on_the_results": {"caution": ["At the charge 0 the same atoms were 1.4 eV lower as another defect, in HSE06, which isn't counted."]}}], "agreement_of_the_methods": "HSE06, r²SCAN+rVV10 and rev-vdW-DF2 agree on the sign of the formation energy from the elements, and span 0.07 eV, or 2% of the largest. HSE06, screened hybrid, r²SCAN+rVV10 and rev-vdW-DF2 agree on its charge at mid-gap, though a level lies close to there. From the vacuum, the 4 functionals' (+1/0) levels span 0.10 eV, or 5% of HSE06's gap. From the vacuum, the 4 functionals' (0/-1) levels span 0.09 eV, or 5% of HSE06's gap.", "states": [{"charge": 1, "method": "HSE06", "net_spin_μB": 2, "structure": "One Mo lies in the sheet's middle plane, in a hollow, with 1 Al at 2.46 Å, 3 Mo at 2.46, 2.50 and 3.70 Å and 6 Se at 2.48 (×2), 2.57 (×2) and 2.61 (×2) Å. One Al lies 1.01 Å sideways from a site of Mo, with 4 Se at 2.34 (×2) and 2.59 (×2) Å and 4 Mo at 2.46, 2.54, 2.76 and 3.29 Å. From it, that site's other neighbours are 2 Se at 3.55 Å.", "largest_moments_μB": ["Mo 0.55", "Mo 0.46", "Mo 0.45", "Al 0.11", "Mo 0.09", "Mo 0.07", "Mo -0.06"], "Bader_charges_e": ["Mo +0.61", "Al +2.05"], "one_electron_levels_in_the_gap_eV": {"HSE06": ["0.06: up, filled, 72% on Mo, 27% on Se", "1.56: up, empty, 69% on Mo, 30% on Se", "1.74: up, empty, 74% on Mo, 25% on Se", "1.87: up, empty, 67% on Mo, 32% on Se", "1.95: up, empty, 67% on Mo, 31% on Se", "0.98: down, empty, 58% on Mo, 34% on Se, 8% on Al", "1.30: down, empty, 68% on Mo, 27% on Se, 5% on Al", "1.75: down, empty, 75% on Mo, 24% on Se", "1.92: down, empty, 67% on Mo, 32% on Se"], "r²SCAN+rVV10 with spin–orbit coupling": ["0.06: filled", "0.56: empty", "0.79: empty", "1.12: empty", "1.26 (×2): empty", "1.28: empty", "1.32: empty", "1.45: empty"]}, "charge_correction_eV": 0.73, "nearest_atoms": ["Mo -0.42 -1.16 0.00", "Al 0.42 1.16 0.00", "Se -0.29 2.58 -1.73", "Se -0.29 2.58 1.72", "Mo -2.42 -2.59 0.00", "Se -2.17 -0.62 1.66", "Se -2.17 -0.62 -1.66", "Mo 1.68 -2.53 0.00", "Mo 1.46 3.48 0.00", "Se 1.46 -0.55 1.65", "Se 1.46 -0.55 -1.65", "Se -0.34 -3.23 1.58", "Se -0.34 -3.23 -1.58", "Mo 3.11 0.54 0.00", "Mo -1.96 3.43 0.00", "Se 3.06 2.44 -1.66", "Se 3.06 2.44 1.66", "Mo -3.76 0.41 0.00"], "next_states_found": [{"higher_by_eV": {"HSE06": 0.01}, "net_spin_μB": 0, "structure": "One Mo lies in the sheet's middle plane, in a hollow, with 3 Mo at 2.46, 2.51 and 3.65 Å, 1 Al at 2.47 Å and 6 Se at 2.48 (×2), 2.57 (×2) and 2.61 (×2) Å. One Al lies 1.01 Å sideways from a site of Mo, with 4 Se at 2.34 (×2) and 2.58 (×2) Å and 4 Mo at 2.47, 2.55, 2.76 and 3.27 Å. From it, that site's other neighbours are 2 Se at 3.59 Å. Its moments are opposed (a broken-symmetry state), so this isn't a true gap between multiplets."}, {"higher_by_eV": {"HSE06": 0.08}, "net_spin_μB": 0, "structure": "One Mo lies in the sheet's middle plane, in a hollow, with 3 Mo at 2.45, 2.53 and 3.42 Å, 6 Se at 2.47 (×2), 2.59 (×2) and 2.62 (×2) Å and 1 Al at 2.48 Å. One Al lies 0.99 Å sideways from a site of Mo, with 4 Se at 2.35 (×2) and 2.58 (×2) Å and 4 Mo at 2.48, 2.56, 2.81 and 3.15 Å. From it, that site's other neighbours are 2 Se at 3.64 Å. Of the host's atoms, these have drawn together: Mo–Mo from 3.28 to 2.93 Å."}]}, {"charge": 0, "method": "HSE06", "net_spin_μB": 1, "structure": "One Mo lies in the sheet's middle plane, in a hollow, with 1 Al at 2.40 Å, 2 Mo at 2.47 and 2.49 Å and 6 Se at 2.50 (×2), 2.55 (×2) and 2.60 (×2) Å. One Al lies 0.88 Å sideways from a site of Mo, with 4 Se at 2.34 (×2) and 2.68 (×2) Å and 4 Mo at 2.40, 2.61, 2.92 and 3.17 Å. From it, that site's other neighbours are 2 Se at 3.41 Å.", "largest_moments_μB": ["Mo 0.52", "Mo 0.40", "Mo 0.09", "Mo -0.05", "Mo -0.05"], "Bader_charges_e": ["Mo +0.42", "Al +2.05"], "one_electron_levels_in_the_gap_eV": {"HSE06": ["0.15: up, filled, 69% on Mo, 29% on Se", "0.34: up, filled, 54% on Mo, 36% on Se, 10% on Al", "1.74: up, empty, 69% on Mo, 30% on Se", "1.86: up, empty, 75% on Mo, 25% on Se", "0.38: down, filled, 53% on Mo, 37% on Se, 10% on Al", "1.32: down, empty, 69% on Mo, 28% on Se", "1.82: down, empty, 76% on Mo, 23% on Se"], "r²SCAN+rVV10 with spin–orbit coupling": ["0.16: filled", "0.33: filled", "0.39: filled", "0.83: empty", "1.29: empty", "1.32: empty", "1.42: empty"]}, "nearest_atoms": ["Mo -0.30 -1.16 0.00", "Al 0.30 1.16 0.00", "Se -0.22 2.63 1.75", "Se -0.22 2.63 -1.75", "Mo -2.33 -2.58 0.00", "Mo 1.78 -2.53 0.00", "Se -2.10 -0.61 1.65", "Se -2.10 -0.61 -1.65", "Se 1.54 -0.55 1.65", "Se 1.54 -0.55 -1.65", "Se -0.26 -3.22 1.59", "Se -0.26 -3.22 -1.59", "Mo 1.52 3.47 0.00", "Mo 3.16 0.55 0.00", "Mo -1.88 3.46 0.00", "Mo -3.67 0.43 0.00", "Se 3.11 2.43 -1.66", "Se 3.11 2.43 1.66"], "next_states_found": [{"higher_by_eV": {"HSE06": 0.13}, "net_spin_μB": 1, "structure": "One Al lies in the sheet's middle plane, in a hollow, with 3 Mo at 2.30 (×2) and 2.39 Å and 6 Se at 2.48 (×2) and 2.54 (×4) Å."}]}, {"charge": -1, "method": "HSE06", "net_spin_μB": 0, "structure": "One Al lies in the sheet's middle plane, in a hollow, with 3 Mo at 2.33 Å and 6 Se at 2.52 Å.", "Bader_charges_e": ["Al +2.26"], "one_electron_levels_in_the_gap_eV": {"HSE06": ["0.17: filled, 63% on Mo, 34% on Se", "0.26 (×2): filled, 63% on Mo, 30% on Se, 7% on Al"], "r²SCAN+rVV10 with spin–orbit coupling": ["0.24 (×2): filled", "0.29 (×2): filled", "0.36 (×2): filled"]}, "charge_correction_eV": 0.71, "nearest_atoms": ["Al 0.00 0.00 0.00", "Mo 2.02 -1.16 0.00", "Mo 0.00 2.33 0.00", "Mo -2.01 -1.16 0.00", "Se 1.68 0.97 1.60", "Se 1.68 0.97 -1.60", "Se -1.68 0.97 1.60", "Se -1.68 0.97 -1.60", "Se 0.00 -1.94 1.60", "Se 0.00 -1.94 -1.60", "Mo 3.33 1.92 0.00", "Mo -3.33 1.92 0.00", "Mo 0.00 -3.84 0.00"], "next_states_found": [{"higher_by_eV": {"HSE06": 0.21}, "net_spin_μB": 0, "structure": "One Mo lies in the sheet's middle plane, in a hollow, with 1 Al at 2.38 Å, 2 Mo at 2.48 Å and 6 Se at 2.50 (×2), 2.53 (×2) and 2.60 (×2) Å. One Al lies 0.79 Å sideways from a site of Mo, with 4 Se at 2.31 (×2) and 2.82 (×2) Å and 4 Mo at 2.38, 2.66, 3.02 and 3.15 Å. From it, that site's other neighbours are 2 Se at 3.20 Å."}]}], "lowest_neutral_shapes_of_the_search": [{"method": "r²SCAN+rVV10, roughly, in the small cell", "above_the_lowest_eV": 0.0, "net_spin_μB": 1, "structure": "One Mo lies in the sheet's middle plane, in a hollow, with 1 Al at 2.41 Å, 3 Mo at 2.46, 2.49 and 3.70 Å and 6 Se at 2.50 (×2), 2.56 (×2) and 2.63 (×2) Å. One Al lies 0.92 Å sideways from a site of Mo, with 4 Se at 2.34 (×2) and 2.65 (×2) Å and 4 Mo at 2.41, 2.57, 2.89 and 3.17 Å. From it, that site's other neighbours are 2 Se at 3.44 Å. Of the host's atoms, these have drawn together: Mo–Mo from 3.30 to 2.93 Å."}, {"method": "r²SCAN+rVV10, roughly, in the small cell", "above_the_lowest_eV": 0.14, "net_spin_μB": 1, "structure": "One Al lies in the sheet's middle plane, in a hollow, with 3 Mo at 2.31 (×2) and 2.37 Å and 6 Se at 2.49 (×2) and 2.55 (×4) Å. Of the host's atoms, these have drawn together: Mo–Mo from 3.30 to 2.95 Å (×3)."}, {"method": "r²SCAN+rVV10, roughly, in the small cell", "above_the_lowest_eV": 0.3, "net_spin_μB": 1, "structure": "One Mo lies 0.90 Å along the normal and 1.01 Å sideways from a site of Mo, with 5 Se at 2.39, 2.43, 2.52, 2.65 and 2.73 Å, 1 Al at 2.51 Å and 3 Mo at 2.70, 2.92 and 3.32 Å. From it, that site's other neighbours are 2 Se at 3.70 and 4.35 Å. One Al lies 0.84 Å along the normal and 0.89 Å sideways from a site of Mo, with 4 Se at 2.29 (×2), 2.68 and 2.72 Å and 3 Mo at 2.51, 2.71 and 2.83 Å. The sheet bends by 0.1 Å across the cell."}], "the_same_neutral_atoms_as_another_defect": {"lower_by_eV": {"HSE06": 1.42, "r²SCAN+rVV10": 1.46}, "method": "HSE06", "net_spin_μB": 1, "structure": "One Al lies 1.92 Å beyond the sheet's outer plane of atoms, in line with a site of Mo along the normal, with 3 Se at 2.73 Å."}, "run_times": ["r²SCAN+rVV10 single point in our DFT code (48 atoms): 16 s on 4 vCPUs (AMD EPYC).", "r²SCAN+rVV10 rough relaxations of the search, up to eight in turn, in our DFT code, 21 runs (49 atoms): 30 to 2,612 s each on 4 vCPUs (AMD EPYC 9755).", "relaxations with a learned potential, and not DFT (49 atoms): 11 s on one shared H100.", "relaxations with the learned potential PET-MAD, and not DFT (49 atoms): 115 s on 16 vCPUs (Intel Xeon).", "r²SCAN+rVV10 single point in our DFT code, 5 runs (108 to 109 atoms): 37 to 168 s each on 16 vCPUs (AMD EPYC, AMD EPYC 9755, Intel Xeon 6975P-C).", "r²SCAN+rVV10 relaxation in our DFT code, 19 runs (109 atoms): 93 to 1,178 s each on 16 vCPUs (AMD EPYC 9755, Intel Xeon 6975P-C).", "HSE06 single point in our DFT code (108 atoms): 18 s on one H200.", "HSE06 relaxation in our DFT code, 11 runs (109 atoms): 14 to 27 s each on one H100.", "r²SCAN+rVV10 search for a lower electronic state in our DFT code, 5 runs (109 atoms): 393 to 1,079 s each on 16 vCPUs (AMD EPYC 9755, Intel Xeon 6975P-C, Intel Xeon Platinum 8124M).", "HSE06 search for a lower electronic state in our DFT code, 4 runs (109 atoms): 49 to 55 s each on one H100.", "screened hybrid single point in our DFT code (108 atoms): 23 s on one H200.", "screened hybrid single point with a search for a lower electronic state in our DFT code, 3 runs (109 atoms): 43 to 113 s each on one H100.", "rev-vdW-DF2 single point in our DFT code (108 atoms): 30 s on 16 vCPUs (AMD EPYC).", "rev-vdW-DF2 relaxation with a search for a lower electronic state in our DFT code, 3 runs (109 atoms): 90 to 377 s each on 16 vCPUs (AMD EPYC 9755, Intel Xeon 6975P-C).", "r²SCAN+rVV10 spin–orbit single point in our DFT code (108 atoms): 14 s on one H200.", "r²SCAN+rVV10 spin–orbit single point with a search for a lower electronic state in our DFT code, 3 runs (109 atoms): 22 to 76 s each on one H100."]}